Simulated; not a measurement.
{"formula": "Cu4ZnAl", "space_group": "C2/m", "property": "relaxed structure and formation energy", "method": {"name": "r²SCAN", "program": "dft", "known_error": "On alloys and other crystals with few anions or none in our tests, it missed measured formation enthalpies by 0.05 eV per atom and volumes by 1.5% on average. Its competing phases and elements may have used any of our builds. Put on one zero, their energies agreed within 0.13 meV per atom in nine of ten, but about one magnetic run in fifty ended in another state."}, "notes": ["A learned potential took the relaxation's first steps, and DFT finished it. No distortion of lower symmetry was looked for, except any that an order of spins or orbitals brings, so the crystal may be unstable against one.", "The hull is built from a list of measured and predicted phases of these elements, in the same method. Most of those were relaxed by a learned potential and then loosely by DFT, which in a few left the potential's cell as it was.", "In our tests the cohesive energies of 22 transition metals missed by 0.4 eV per atom on average, and a compound carries its elements' errors in proportion.", "The states at the Fermi level are averaged over about 0.1 eV.", "A label such as Cu1 counts that element's sites, in the structure's order.", "The formation energy is relative to fcc Cu, hcp Zn and fcc Al.", "Our list of phases has no other structure of this formula, so none was compared."], "structure": {"cell": {"a": 8.444, "b": 3.365, "c": 5.443, "beta": 108.57}, "sites": [["Cu", "4i", 0.3307, 0, 0.6663], ["Cu", "4i", 0.3341, 0, 0.1661], ["Zn", "2a", 0, 0, 0], ["Al", "2c", 0, 0, 0.5]], "relaxed_in": "r²SCAN", "before_relaxation": {"source": "a calculated one from the Alexandria database", "space_group": "C2/m", "cell": {"a": 8.425, "b": 3.546, "c": 5.406, "beta": 109.28}, "sites": [["Cu", "4i", 0.3315, 0, 0.6662], ["Cu", "4i", 0.3347, 0, 0.1681], ["Zn", "2a", 0, 0, 0], ["Al", "2c", 0, 0, 0.5]]}}, "values": {"formation_energy_eV_per_atom": -0.145, "energy_above_hull_meV_per_atom": 25, "cohesive_energy_eV_per_atom": 3.59, "band_gap_eV": 0.0, "states_at_fermi_level_per_eV_per_atom": 0.26, "unenhanced_sommerfeld_coefficient_mJ_per_K2_per_mol_of_atoms": 0.61, "density_g_per_cm3": 7.85, "volume_Å3_per_atom": 12.22, "magnetic_order": "none", "dimensions_of_bonding": 3, "is_polar": false, "nearest_neighbours_Å": {"Cu–Cu": 2.53, "Cu–Zn": 2.53, "Cu–Al": 2.54}, "neighbours": {"Cu1": "7 Cu at 2.53 to 2.73 Å, 3 Al (2 at 2.55 and 1 at 2.65 Å) and 2 Zn at 2.55 Å [cuboctahedron]", "Cu2": "7 Cu at 2.53 to 2.73 Å, 3 Zn (2 at 2.53 and 1 at 2.67 Å) and 2 Al at 2.54 Å [cuboctahedron]", "Zn": "10 Cu (4 at 2.53, 4 at 2.55 and 2 at 2.67 Å) and 2 Al at 2.72 Å [cuboctahedron]", "Al": "10 Cu (4 at 2.54, 4 at 2.55 and 2 at 2.65 Å) and 2 Zn at 2.72 Å [cuboctahedron]"}, "shortest_distances_of_other_pairs_Å": {"Zn–Zn": 3.37, "Al–Al": 3.37}, "lowest_mixture_of_other_formulas": [{"formula": "Cu10Al3", "space_group": "P6_3/m", "share_of_atoms": 0.722, "formation_energy_eV_per_atom": -0.188, "structure_is_by_analogy": true}, {"formula": "Cu5Zn8", "space_group": "I-43m", "share_of_atoms": 0.266, "formation_energy_eV_per_atom": -0.126, "structure_is_from": "the Materials Project"}, {"formula": "Cu3Zn", "space_group": "Pm-3m", "share_of_atoms": 0.012, "formation_energy_eV_per_atom": -0.076, "structure_is_by_analogy": true}], "energy_above_that_mixture_meV_per_atom": 25}, "notes_on_the_results": {"notes": ["The relaxed crystal is itself among the listed phases, one from Alexandria.", "No lower state came from starting with parallel spins."]}, "run_times": {"relaxation_and_ground_state": ["The learned potential PET-MAD, first guess at the structure, which DFT may not use (6 atoms): 16 s on 4 vCPUs (AMD EPYC).", "r²SCAN single point, 5 runs (6 atoms): from 7 s (480 k-points, light settings) to 15 s (1,280 k-points) on 4 vCPUs, summing to 54 s.", "r²SCAN relaxation (6 atoms, 525 k-points, 7 steps): 17 s on 4 vCPUs (Intel Xeon 6975P-C).", "r²SCAN relaxation (6 atoms, 1,280 k-points, 15 steps): 34 s on 16 vCPUs (AMD EPYC).", "r²SCAN single point with band energies (6 atoms, 576 k-points, bands at 873 k-points): 18 s on 4 vCPUs (Intel Xeon 6975P-C).", "Together these used 16 vCPU-minutes."]}}